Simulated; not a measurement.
{"formula": "K3Mg2PdF9", "space_group": "P-3m1", "property": "refractive index and optical absorption", "method": {"name": "r²SCAN by independent particles, moved to HSE06's gap, without excitons, local fields, phonons or spin–orbit coupling", "program": "dft", "known_error": "We have no test on magnets, and in our tests on 54 other crystals with direct gaps over 1.2 eV, it missed the refractive index measured below the gap by 3% on average."}, "notes": ["In a magnet one shift for all transitions is crude, and those within an ion's own shell, which colour many such crystals, are missing.", "The onsets share the error of HSE06's gap. In our one test on a magnet of a 4d or 5d metal HSE06's gap was about 2 eV wider than the measured one, and in 44 magnetic insulators of 3d metals it missed by 0.7 eV on average.", "The remaining notes are on the crystal's structure and ground state.", "r²SCAN can choose the wrong magnetic order, or give one to a crystal that really has none."], "caution": "Some of these results are doubtful; see the notes after them.", "values": {"refractive_index_at_long_wavelengths": 1.46, "electronic_permittivity": 2.15, "refractive_index_at_589_nm": 1.47, "birefringence_at_long_wavelengths": 0.003, "birefringence_at_589_nm": 0.004, "abbe_number": 71, "onset_of_direct_absorption_at_1_per_μm_eV": 4.28, "onset_above_band_gap_eV": 0.07, "onset_of_direct_absorption_at_10_per_μm_eV": 6.81, "direct_absorption_at_589_nm_per_μm": 0, "efficiency_of_an_ideal_solar_cell_0.5_μm_thick_by_direct_absorption_percent": 0.0}, "structure": {"cell": {"a": 5.756, "c": 7.094}, "sites": [["K", "1a", 0, 0, 0], ["K", "2d", "1/3", "2/3", 0.3386], ["Mg", "2d", "1/3", "2/3", 0.8462], ["Pd", "1b", 0, 0, 0.5], ["F", "3e", 0.5, 0, 0], ["F", "6i", 0.1741, 0.8259, 0.68]], "relaxed_in": "r²SCAN", "starting_structure": "a calculated one from the Alexandria database"}, "ground_state": {"method": "r²SCAN", "program": "dft", "energy_above_hull_meV_per_atom": 15, "magnetic_order": "antiferromagnetic"}, "notes_on_the_results": {"notes": ["Every transition is moved up by 1.79 eV, which makes the least direct gap 4.26 eV, as in HSE06. The band gap in HSE06 is 4.21 eV, and without phonons nothing is absorbed between the two.", "The transition across r²SCAN's least direct gap is forbidden or nearly so: its Kane energy 2|p|²/m is under 0.01 eV. No transition at that point up to 3.0 eV higher has a mean Kane energy of 1 eV.", "Some polarisation reaches 1 per μm at 4.27 eV, but from 5.40 to 6.64 eV none does, and only at 6.72 eV do they all. By axis, it is first reached at 4.27 eV across c and 6.64 eV along c. In between, the strongest absorption falls back to 0.00 per μm, at 5.66 eV.", "Up to 11 eV, the mean ε₂, smoothed by 0.1 eV, has peaks of 1.1 at 7.0 eV and 1.1 at 8.3 eV.", "The order of its spins splits polarisations that the given structure makes alike, so the spread of the onsets is unsure, and the birefringence may owe something to that order.", "A weaker band lies below the main absorption, and the onset at 1 per μm may be either's.", "The remaining notes are on the crystal's structure and ground state.", "Without a U, the gap in r²SCAN of a compound with moments on an open d shell can be several times too narrow."]}, "run_times": {"this_property": ["HSE06 single point with band energies (30 atoms, 30 k-points, bands at 7 k-points, spin-polarised): 3.4 min on 16 vCPUs (Intel Xeon).", "r²SCAN single point with independent-particle optics (30 atoms, 144 k-points, 226 bands, k·p interpolation between the k-points, spin-polarised): 2.4 min on 16 vCPUs (Intel Xeon).", "r²SCAN single point with independent-particle optics (30 atoms, 144 k-points, 1 k-point for the optics, 53 empty bands, spin-polarised): 65 s on 16 vCPUs (Intel Xeon).", "Together these used 1.8 vCPU-hours."]}}